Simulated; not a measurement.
{"what": "The passage of one Nb atom through graphene with a six-atom hole (one ring) whose 6 rim atoms each carry one F.", "series": ["Metals through graphene with a six-atom hole (one ring) whose 6 rim atoms each carry one F (the metal changes)", "Nb through openings in graphene (the opening changes)"], "method": "Plane-wave PAW DFT in our DFT code, with a smooth cutoff about 570 eV, Gaussian smearing of 0.05 eV, a dipole correction and a search for lower electronic states at each minimum and top. Structures, and every value that names no other method, are from r²SCAN+rVV10 on a shifted 2×2 k-mesh, at its own lattice constant. The values of HSE06+rVV10, rev-vdW-DF2, RPBE are single points at those structures, and not their own minima or saddles. HSE06's rVV10 has our DFT code's own fitted damping. RPBE has no dispersion. Each value under energies includes the change that r²SCAN+rVV10 gave on a shifted 4×4 k-mesh. The periodic cell is neutral, with one guest, and the sheet free-standing, with no substrate, metal film or field. Energies are static, with no zero-point or thermal terms, and with collinear spin and no spin–orbit coupling.", "search": "The learned potential PET-MAD-S 1.6 proposed the structures: it dropped the atom on up to ten spots of each face (or of one, where they're alike) and put it at 16 random places in the sheet, all within 2.3 Å of the defect's middle, and relaxed 1 way through, of which 1 had its minima relaxed in DFT. The minima and tops given here were then relaxed in r²SCAN+rVV10, with every atom free and the cell fixed, the tops by a climbing elastic band. The atom was also dropped into the widest channel in r²SCAN+rVV10 itself. The path is the lowest over all those hops, which may be joined through copies by symmetry. Hops that looked far lower than the highest weren't climbed. No path was tried on which the atom stays behind in place of one of the sheet's, so a lower route may exist.", "lab_check": "The barriers are unchecked, as we found no measured one for a metal's passage through a known opening. Against related measurements, mostly on supported sheets or bulk crystals, r²SCAN+rVV10 missed two of our marks. Taking a top under the free atom's energy plus 0.3 eV as passable, it gave 4 of 5 reported outcomes (3 of them inferred with DFT's help), but not the only one that was blocked, Au at bilayer silica. For K on graphene it gave a binding 46% (0.46 eV) stronger, and a height just over 7% lower, than those on graphite, against marks of 25% and 7%. It met our marks on 6 bond lengths in graphene's holes (1.2% off on average; 4 are EXAFS fits of N-doped carbon powders) and on adatoms' sites and magnetism (5 of 6 right, but not Co's site).", "known_errors": "The search can miss a lower path or minimum. A second one, with other random starts and twice the effort, moved 5 of 58 random cases' barriers by over 0.1 eV: one down by 0.4 eV (53%), and four up by 8 to 14%. Another learned potential led DFT to a barrier over 0.1 eV lower in 2 of 27 (by 4 to 5%), and to such a deeper minimum in 1 of 28 (by 7% of its binding). Cells about twice as large moved 10 barriers by 0.05 eV on average (1.5% of their mean, but 45% of the smallest), and their binding energies by up to 7%, though the cases that depend most on the k-mesh weren't among them. In 4 cases VASP, on the same structures, differed by up to 0.02 eV in the barrier (at most 8%) and up to 0.13 eV in the binding energy (29% of that one).", "definitions": "A minimum counts if the guest has pulled none of the sheet's atoms from its place and lies within 3.1 Å of the defect's axis, or else only where no other was found. A landing is the lowest such one that an atom dropped from that side relaxed into, which can lie within the sheet, or at which the proposed paths stopped at over 0.5 Å from the middle on that side, if the way from there has the same top. A barrier is the path's top over that landing, so it leaves out the energy to get away again afterwards. The binding energy is the free atom's and the empty sheet's, less that of the deepest minimum that counts, which needn't lie on the path. A height is over the sheet's middle plane, as that lies about the atom. The solid metal is bcc Nb.", "empty_sheet": {"cell": "C66F6", "unstrained_lattice_constant_A": 2.455, "faces_are_alike": true, "widest_straight_channel_radius_to_the_nuclei_A": 1.74, "buckling_A": 0.48, "cell_moment_muB": {"r²SCAN+rVV10": 0.0, "HSE06+rVV10": 0.0, "rev-vdW-DF2": 0.0, "RPBE": 0.0}, "work_function_of_the_upper_face_eV": 4.32, "about": "This is the lowest form that was found from starts near the plain cut. One whose atoms have hopped to other sites could be lower.", "largest_move_as_the_opening_relaxed_A": 0.26}, "free_atom_moment_muB": {"r²SCAN+rVV10": 5.0, "HSE06+rVV10": 5.0, "rev-vdW-DF2": 5.0, "RPBE": 5.0}, "outcome": "A trap lies on the path, out of which the atom has to climb about 7.3 eV in r²SCAN+rVV10, more than the barrier from above.", "energies": {"barrier_from_above_eV": {"r²SCAN+rVV10": 0.52, "HSE06+rVV10": 0.73, "rev-vdW-DF2": 0.4, "RPBE": 0.41}, "binding_energy_eV": {"r²SCAN+rVV10": 1.7, "HSE06+rVV10": 1.67, "rev-vdW-DF2": 1.98, "RPBE": 1.14}, "top_over_the_free_atom_eV": {"r²SCAN+rVV10": -1.18, "HSE06+rVV10": -0.94, "rev-vdW-DF2": -1.59, "RPBE": -0.72}, "deepest_minimum_over_the_solid_metal_eV": {"r²SCAN+rVV10": 5.06}, "top_over_the_solid_metal_eV": {"r²SCAN+rVV10": 5.58}, "deepest_minimum_over_an_adatom_on_the_perfect_sheet_eV": {"r²SCAN+rVV10": -0.46, "HSE06+rVV10": -0.47, "rev-vdW-DF2": -0.51, "RPBE": -0.41}, "top_over_an_adatom_on_the_perfect_sheet_eV": {"r²SCAN+rVV10": 0.06, "HSE06+rVV10": 0.26, "rev-vdW-DF2": -0.12, "RPBE": 0.0}}, "agreement": {"barrier_from_above": "The 4 functionals span 0.33 eV (63% of r²SCAN+rVV10's value), and agree on the sign.", "binding_energy": "The 4 functionals span 0.84 eV (49% of r²SCAN+rVV10's value), and agree on the sign.", "top_over_the_free_atom": "The 4 functionals span 0.87 eV (74% of r²SCAN+rVV10's value), and agree on the sign."}, "landing_from_above": {"height_A": 1.89, "nearest_neighbours_A": {"C": [2.04, 2.41, 2.41], "F": [2.29, 2.31]}, "guest_hirshfeld_moment_muB": 2.52, "guest_bader_charge_e": 1.04, "largest_move_of_a_sheet_atom_A": 0.5, "cell_moment_muB": {"r²SCAN+rVV10": 3.0, "HSE06+rVV10": 3.0, "rev-vdW-DF2": 2.96, "RPBE": 2.99}, "work_function_of_the_upper_face_eV": 3.71}, "top_of_the_path": {"height_A": 1.82, "nearest_neighbours_A": {"C": [2.05, 2.32, 2.39], "F": [2.07, 2.33]}, "guest_hirshfeld_moment_muB": 2.05, "guest_bader_charge_e": 1.27, "largest_move_of_a_sheet_atom_A": 0.6, "cell_moment_muB": {"r²SCAN+rVV10": 3.0, "HSE06+rVV10": 3.0, "rev-vdW-DF2": 3.0, "RPBE": 3.0}, "work_function_of_the_upper_face_eV": 3.67, "energy_of_bending_the_sheet_alone_eV": 2.29}, "lower_minimum_with_an_atom_of_the_sheet_out_of_its_place": {"under_the_deepest_that_counts_eV": 6.86, "height_A": -0.11, "from_the_axis_A": 0.79, "nearest_neighbours_A": {"F": [1.9, 1.94, 1.95, 2.33, 2.34], "C": [2.13, 2.46, 2.47]}, "sheet_bonds_opened": ["C–F from 1.33 to 2.86 Å", "C–F from 1.33 to 2.44 Å", "C–F from 1.33 to 2.43 Å"]}, "path": {"about": "From above to below, in r²SCAN+rVV10, without the finer mesh. Energies count from the landing from above, and the images' include the smearing's entropy.", "steps": [{"minimum_eV": 0.0, "height_A": 1.89, "nearest_neighbours_A": {"C": [2.04, 2.41, 2.41], "F": [2.29, 2.31]}}, {"hop": "climbed", "top_eV": 0.52, "images_height_A": [1.89, 1.82, 1.47, 1.04, 0.8, 0.16, -0.0], "images_eV": [0.0, 0.52, -1.82, -3.7, -3.77, -6.49, -6.83], "images_cell_moment_muB": [3.0, 3.0, 1.0, 1.0, 1.0, 1.0, 1.0]}, {"minimum_eV": -6.83, "height_A": -0.0, "nearest_neighbours_A": {"F": [1.9, 1.9, 2.32, 2.33], "C": [2.13, 2.13]}}, {"hop": "a copy of another by symmetry", "top_eV": 0.52, "images_height_A": [0.0, -0.16, -0.8, -1.04, -1.47, -1.82, -1.89], "images_eV": [-6.83, -6.49, -3.77, -3.7, -1.82, 0.52, 0.0], "images_cell_moment_muB": [1.0, 1.0, 1.0, 1.0, 1.0, 3.0, 3.0]}, {"minimum_eV": 0.0, "height_A": -1.89, "nearest_neighbours_A": {"C": [2.04, 2.41, 2.41], "F": [2.29, 2.31]}}], "crosses_this_far_from_the_axis_A": 0.9}, "structures": {"about": "Cartesian positions in Å, from r²SCAN+rVV10, of the guest and of 24 of the sheet's atoms about its way.", "cell": [[14.728, 0.0, 0.0], [-7.364, 12.755, 0.0], [0.0, 0.0, 14.0]], "empty": ["C -1.23 3.56 0.01", "C 0.00 2.94 0.24", "C -1.23 4.97 -0.11", "C 2.54 -1.47 0.24", "C 2.54 1.47 -0.24", "C 1.23 3.56 0.01", "C 2.47 2.84 -0.01", "C -4.92 -1.42 -0.11", "C -4.92 1.42 0.11", "C -3.69 0.72 -0.01", "C -2.47 -2.84 0.01", "C -1.23 -3.56 -0.01", "C -3.69 -0.72 0.01", "C -2.54 -1.47 0.24", "C -2.54 1.47 -0.24", "C -3.69 3.55 0.11", "C -2.47 2.84 -0.01", "C 0.00 -2.94 -0.24", "F -1.50 -0.87 0.82", "F -1.50 0.87 -0.82", "F 0.00 1.74 0.82", "F 1.50 0.87 -0.82", "F 1.50 -0.87 0.82", "F 0.00 -1.74 -0.82"], "landing_from_above": ["Nb -1.99 1.16 1.78", "C -1.23 3.57 0.11", "C 0.01 2.96 0.22", "C -1.23 4.98 -0.03", "C 2.54 -1.47 0.22", "C 2.55 1.47 -0.27", "C 1.24 3.56 0.00", "C 2.48 2.84 -0.04", "C -4.92 -1.43 -0.03", "C -4.92 1.42 0.15", "C -3.68 0.72 0.12", "C -2.46 -2.85 -0.01", "C -1.22 -3.56 -0.05", "C -3.70 -0.72 0.11", "C -2.56 -1.49 0.23", "C -2.46 1.42 -0.19", "C -3.69 3.55 0.14", "C -2.46 2.83 0.12", "C 0.00 -2.94 -0.28", "F -1.45 -0.86 0.79", "F -1.69 0.98 -1.27", "F 0.01 1.69 0.80", "F 1.51 0.87 -0.85", "F 1.49 -0.86 0.79", "F 0.00 -1.74 -0.86"], "top_of_the_path": ["Nb -2.02 1.31 1.63", "C -1.23 3.56 -0.16", "C 0.00 2.94 -0.17", "C -1.23 4.98 -0.17", "C 2.55 -1.47 0.28", "C 2.55 1.46 -0.29", "C 1.24 3.55 -0.15", "C 2.48 2.84 -0.12", "C -4.92 -1.42 0.01", "C -4.92 1.43 0.12", "C -3.67 0.73 0.09", "C -2.46 -2.84 0.08", "C -1.22 -3.56 0.04", "C -3.70 -0.72 0.14", "C -2.56 -1.48 0.30", "C -2.48 1.41 -0.37", "C -3.69 3.55 0.00", "C -2.47 2.84 -0.16", "C 0.01 -2.94 -0.19", "F -1.47 -0.82 0.85", "F -1.72 0.87 -1.38", "F -0.11 1.62 0.91", "F 1.50 0.83 -0.82", "F 1.51 -0.86 0.87", "F 0.00 -1.73 -0.77"]}, "run_times": ["relaxation with r²SCAN+rVV10 in our DFT code (2 atoms): 4 s on 8 vCPUs (AMD EPYC).", "starting structures, relaxed by the learned potential PET-MAD-S 1.6 (72 atoms): 56 s on 4 vCPUs (AMD EPYC).", "r²SCAN+rVV10 relaxations in our DFT code, with searches for lower electronic states, 17 runs (72 to 73 atoms): 156 to 655 s each on 16 vCPUs (AMD EPYC, Intel Xeon).", "a search for resting places and paths, by the learned potential PET-MAD-S 1.6 (73 atoms): 1,210 s on 8 vCPUs (AMD EPYC).", "r²SCAN+rVV10 climbing elastic band in our DFT code, with a search for lower electronic states at its top (73 atoms): 2,149 s on 16 vCPUs (Intel Xeon).", "single points in our DFT code, with searches for lower electronic states, by r²SCAN+rVV10, rev-vdW-DF2, RPBE, 4 runs (1 to 73 atoms): 139 to 978 s each on 16 vCPUs (AMD EPYC, Intel Xeon).", "HSE06+rVV10 single point in our DFT code, started from r²SCAN+rVV10's, with searches for lower electronic states, 3 runs (72 to 73 atoms): 38 to 49 s each on one H100.", "single points in our DFT code, with searches for lower electronic states, by r²SCAN+rVV10 (72 atoms): 133 s on 16 vCPUs (AMD EPYC).", "HSE06+rVV10 single point in our DFT code, started from r²SCAN+rVV10's, with searches for lower electronic states (1 atoms): 48 s on one H200.", "r²SCAN+rVV10 relaxation of the solid metal in our DFT code (1 atoms): 19 s on 8 vCPUs (Intel Xeon)."]}